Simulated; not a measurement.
{"formula": "Ni13Ga9", "space_group": "C2/m", "property": "electric field gradients and quadrupole couplings", "method": {"name": "r²SCAN", "program": "our DFT code", "known_error": "In our tests on 74 crystals, 83 quadrupole couplings of various elements lay typically 10% from the measured ones, and within 25% four times in five, though small ones can be far off."}, "notes": ["The gradients are for atoms at rest. Vzz is the tensor's principal value of largest size. A coupling is the size of eQVzz/h, for the isotope's tabulated quadrupole moment Q (Stone, IAEA, INDC(NDS)-0833, 2021). A site's number counts its element's sites in the structure's order."], "caution": "Some of these results are doubtful; see the notes after them.", "values": {"sites": {"Ni1": {"Vzz_1e21_V_per_m2": 3.39, "asymmetry": 0.48, "isotope": "61Ni", "quadrupole_coupling_size_MHz": 13.3, "highest_NQR_line_MHz": 6.89}, "Ni2": {"Vzz_1e21_V_per_m2": 2.87, "asymmetry": 0.48, "isotope": "61Ni", "quadrupole_coupling_size_MHz": 11.2, "highest_NQR_line_MHz": 5.83}, "Ni3": {"Vzz_1e21_V_per_m2": -2.88, "asymmetry": 0.41, "isotope": "61Ni", "quadrupole_coupling_size_MHz": 11.3, "highest_NQR_line_MHz": 5.81}, "Ni4": {"Vzz_1e21_V_per_m2": -1.97, "asymmetry": 0.22, "isotope": "61Ni", "quadrupole_coupling_size_MHz": 7.7, "highest_NQR_line_MHz": 3.88}, "Ni5": {"Vzz_1e21_V_per_m2": 2.41, "asymmetry": 0.49, "isotope": "61Ni", "quadrupole_coupling_size_MHz": 9.44, "highest_NQR_line_MHz": 4.91}, "Ni6": {"Vzz_1e21_V_per_m2": 2.7, "asymmetry": 0.25, "isotope": "61Ni", "quadrupole_coupling_size_MHz": 10.6, "highest_NQR_line_MHz": 5.35}, "Ga1": {"Vzz_1e21_V_per_m2": -6.28, "asymmetry": 0.28, "Vzz_axis": "towards a neighbouring Ni", "isotope": "69Ga", "quadrupole_coupling_size_MHz": 26.0, "highest_NQR_line_MHz": 13.2}, "Ga2": {"Vzz_1e21_V_per_m2": -9.72, "asymmetry": 0.75, "Vzz_axis": "along b", "isotope": "69Ga", "quadrupole_coupling_size_MHz": 40.2, "highest_NQR_line_MHz": 21.9}, "Ga3": {"Vzz_1e21_V_per_m2": 9.53, "asymmetry": 0.05, "Vzz_axis": "along a (towards a neighbouring Ni)", "isotope": "69Ga", "quadrupole_coupling_size_MHz": 39.4, "highest_NQR_line_MHz": 19.7}, "Ga4": {"Vzz_1e21_V_per_m2": 8.37, "asymmetry": 0.99, "isotope": "69Ga", "quadrupole_coupling_size_MHz": 34.6, "highest_NQR_line_MHz": 19.9}}}, "structure": {"cell": {"a": 9.837, "b": 7.812, "c": 8.392, "beta": 125.36}, "sites": [["Ni", "2a", 0, 0, 0], ["Ni", "4f", 0.25, 0.25, 0.5], ["Ni", "4h", 0, 0.2602, 0.5], ["Ni", "4i", 0.2586, 0, 0.0135], ["Ni", "4i", 0.4465, 0, 0.6788], ["Ni", "8j", 0.1953, 0.261, 0.1615], ["Ga", "2b", 0, 0.5, 0], ["Ga", "4i", 0.1697, 0, 0.6157], ["Ga", "4i", 0.293, 0, 0.3336], ["Ga", "8j", 0.0408, 0.2123, 0.8105]], "relaxed_in": "r²SCAN", "starting_structure": "a measured one from the Crystallography Open Database"}, "ground_state": {"method": "r²SCAN", "program": "our DFT code", "energy_above_hull_meV_per_atom": 0, "magnetic_order": "none"}, "notes_on_the_results": {"notes": ["By Löwdin's projections, Ga2's p orbital along the axis of Vzz holds 0.96 electrons, and the two across it 0.73 each on average; Ga3's p orbital along the axis of Vzz holds 0.71 electrons, and the two across it 0.91 each on average; Ga4's p orbital along the axis of Vzz holds 0.70 electrons, and the two across it 0.89 each on average. These counts move charge from anions to cations, so they compare only between sites with like neighbours, and to about 0.03 electron. In our tests such counts followed large changes of a gradient, but not always those of about 10%.", "The gradient at Ni1, Ni2, Ni3, Ni4, Ni5 and Ni6 is less sure than the known error says. In our repeats of gradients over 0.3 × 10²¹ V/m² that passed our other checks, our DFT code's and VASP's sizes differed by over a quarter at 17 of 48 sites of Ni and 12 of 44 of Ir, against 4% of all others.", "At Ni1, Ni2, Ni3, Ni4, Ni5 and Ni6, a coarser mesh of k-points may change the gradient by up to a quarter, or by 0.04 × 10²¹ V/m² where it is small.", "Where the asymmetry is near 1, Vzz's sign and axis say little."]}, "run_times": {"this_property": ["Our DFT code, r²SCAN single point with electric field gradients, 2 runs (22 atoms): 61 s (360 k-points) and 1.9 min (704 k-points) on 16 vCPUs (AMD EPYC).", "Our DFT code, r²SCAN single point (22 atoms, 360 k-points): 86 s on 16 vCPUs (AMD EPYC).", "Together these used 70 vCPU-minutes."]}}